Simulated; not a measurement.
{"formula": "Y2MnRu3", "space_group": "P6_3/mmc", "property": "plasma frequency and Fermi velocity", "method": {"name": "r²SCAN", "program": "The DFT code and BoltzTraP2 26.3.1", "known_error": "In our tests on 28 metals, its plasma frequencies missed the measured ones by 13% in the median and were mostly too high, most of all in the magnets Fe and FeSn, at 1.7 and 2.6 times the measured."}, "notes": ["BoltzTraP2 interpolated the bands from 488 irreducible k-points. The sums over the Fermi surface are at 300 K, without spin–orbit coupling. The plasma frequency is Drude's, unscreened. All electrons are taken to have one mean free path λ, which isn't calculated. Correlations that make electrons heavier are left out.", "These are the figures of the magnetic order that is given, and can change much with that order.", "The remaining notes are on the crystal's structure and ground state.", "r²SCAN can give a metal moments that are too large, or that the real one lacks, and can choose the wrong order."], "structure": {"cell": {"a": 5.377, "c": 8.555}, "sites": [["Y", "4f", "1/3", "2/3", 0.0674], ["Mn", "2a", 0, 0, 0], ["Ru", "6h", 0.8287, 0.6574, 0.25]], "relaxed_in": "r²SCAN", "starting_structure": "a calculated one, made by putting other elements into a structure from the Materials Project or the Crystallography Open Database and relaxing it with the learned potential PET-OMat"}, "values": {"plasma_frequency_eV": 3.41, "rms_fermi_velocity_1e5_m_per_s": 3.27, "resistivity_times_mean_free_path_1e-16_ohm_m2": 15.8, "lowest_plasma_frequency_eV": 2.1, "highest_plasma_frequency_eV": 3.91, "resistivity_times_mean_free_path_along_best_axis_1e-16_ohm_m2": 12.6, "resistivity_times_mean_free_path_along_worst_axis_1e-16_ohm_m2": 32.3, "spin_polarisation_of_current_percent": 18}, "ground_state": {"method": "r²SCAN", "program": "dft", "energy_above_hull_meV_per_atom": 0, "magnetic_order": "ferromagnetic"}, "notes_on_the_results": {"notes": ["The plasma frequency is 3.91 eV in the ab plane and 2.10 along c, with a root mean square of 3.41.", "The resistivity times λ is 12.6 × 10⁻¹⁶ Ω m² in the ab plane and 32.3 along c, with a harmonic mean of 15.8.", "The mean plasma frequency is 2.63 eV for the majority spin and 2.18 eV for the minority spin, which add in squares. In these sums the two spins have 0.27 and 0.47 states per eV and atom, with root-mean-square velocities of 4.17 and 2.62 × 10⁵ m/s. With one relaxation time, the current's spin polarisation is 18%, in favour of the majority spin."]}, "run_times": {"this_property": ["r²SCAN single point with band energies, 10 runs (12 atoms, 486 k-points, spin-polarised): from 13 s (bands at 48 k-points) to 63 s (bands at 320 k-points) on 16 vCPUs, summing to 5.8 min.", "BoltzTraP2, band interpolation and Boltzmann transport, 4 runs (12 atoms): from 5 s (28 bands, 48 irreducible k-points) to 8 s (29 bands, 488 irreducible k-points) on 4 vCPUs (AMD EPYC), summing to 25 s.", "Together these used 94 vCPU-minutes."]}}